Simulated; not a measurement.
{"formula": "SrSnSe2", "space_group": "Cm", "property": "Bader charges", "method": {"name": "r²SCAN+rVV10, with Bader's analysis of the density", "program": "our DFT code", "known_error": "In our tests on over 100 crystals, our DFT code's and VASP's mean charges of an element differed by 0.01 e in the median, and by about 0.3 e at most, in perchlorates, where our DFT code's match a calculation with all the electrons."}, "notes": ["Sites are numbered by element in the order of the structure's list, and are given only where an element's atoms differ by 0.05 e or more.", "A Bader charge is not an oxidation state: in a salt it's usually smaller, and in an alloy it also counts how the atoms share the space.", "Our own script averages the atoms' charges, and gives any maximum of the density on a bond between two like atoms of a non-metal or metalloid to those atoms.", "The values leave out spin–orbit coupling."], "caution": "The crystal's structure or ground state is in some doubt; see the notes after the results.", "structure": {"cell": {"a": 6.189, "b": 6.137, "c": 6.192, "beta": 89.62}, "sites": [["Sr", "2a", 0, 0, 0], ["Sn", "2a", 0.4827, 0, 0.5201], ["Se", "2a", 0.0305, 0, 0.5023], ["Se", "2a", 0.4986, 0, 0.9703]], "relaxed_in": "r²SCAN+rVV10", "starting_structure": "a calculated one from the Alexandria database"}, "values": {"mean_charges_e": {"Sr": 1.51, "Sn": 0.86, "Se": -1.19}, "charges_of_unlike_sites_e": {"Se1": -1.09, "Se2": -1.28}, "mean_basin_volumes_Å3": {"Sr": 19.4, "Sn": 25.9, "Se": 36.1}}, "ground_state": {"method": "r²SCAN+rVV10", "program": "our DFT code", "energy_above_hull_meV_per_atom": 18, "magnetic_order": "none"}, "notes_on_the_results": {"notes": ["The remaining notes are on the crystal's structure and ground state.", "At its size, the gap in r²SCAN+rVV10 is typically 20 to 40% too narrow, by our tests, and can be under half the real one."]}, "run_times": {"this_property": ["Our DFT code, r²SCAN+rVV10 single point with Bader charges (4 atoms, 300 k-points): 19 s on 4 vCPUs (Intel Xeon)."]}}